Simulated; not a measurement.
{"formula": "Ca2AuBi", "space_group": "Fm-3m", "property": "relaxed structure and formation energy", "method": {"name": "r²SCAN+rVV10", "program": "dft", "known_error": "On compounds with a large volume per atom in our tests, it missed measured formation enthalpies by 0.06 eV per atom and volumes by 1.7% on average. Its competing phases and elements may have used one too. Put on one zero, their energies agreed within 0.13 meV per atom in nine of ten, but about one magnetic run in fifty ended in another state."}, "notes": ["A learned potential took the relaxation's first steps, and DFT finished it. No distortion of lower symmetry was looked for, except any that an order of spins or orbitals brings, so the crystal may be unstable against one.", "The values with spin–orbit coupling rest on a further run, with no atom moved. All the others leave it out. In our tests on four compounds of Pb, formation energies lay 0.12 eV per atom below measured enthalpies on average without the coupling, and 0.03 below with it.", "The hull is built from a list of measured and predicted phases of these elements, in the same method. Most of those were relaxed by a learned potential and then loosely by DFT, which in a few left the potential's cell as it was.", "In our tests the cohesive energies of 22 transition metals missed by 0.4 eV per atom on average, and a compound carries its elements' errors in proportion.", "Without spin–orbit coupling, which lowers free atoms of Tl, Pb, Bi and Po, the cohesive energy is too high.", "The formation energy is relative to fcc Ca, fcc Au and rhombohedral Bi.", "The relaxed crystal is itself among the listed phases, one from the Materials Project.", "Its two gaps alone don't show whether spin–orbit coupling has inverted the bands.", "Without spin–orbit coupling, the gap in r²SCAN+rVV10 of a compound of Pb, Bi or Po can be far wider than the real one, as it is in PbTe and Bi₂Te₃.", "With spin–orbit coupling a gap in r²SCAN+rVV10 is usually too narrow, unless the bands are inverted, so it needn't be nearer the real one than the gap without."], "caution": "Some of these results are doubtful; see the notes after them.", "structure": {"cell": {"a": 7.528}, "sites": [["Ca", "8c", 0.25, 0.25, 0.25], ["Au", "4a", 0, 0, 0], ["Bi", "4b", 0.5, 0.5, 0.5]], "relaxed_in": "r²SCAN+rVV10", "before_relaxation": {"source": "a calculated one from the Open Quantum Materials Database", "space_group": "Fm-3m", "cell": {"a": 7.596}, "sites": [["Ca", "8c", 0.25, 0.25, 0.25], ["Au", "4a", 0, 0, 0], ["Bi", "4b", 0.5, 0.5, 0.5]]}}, "values": {"formation_energy_eV_per_atom": -0.92, "energy_above_hull_meV_per_atom": 41, "cohesive_energy_eV_per_atom": 3.62, "band_gap_eV": 0.2, "gap_is_direct": true, "least_direct_gap_eV": 0.2, "density_g_per_cm3": 7.57, "volume_Å3_per_atom": 26.67, "magnetic_order": "none", "formation_energy_with_spin_orbit_eV_per_atom": -0.898, "band_gap_with_spin_orbit_eV": 0.05, "least_direct_gap_with_spin_orbit_eV": 0.05, "dimensions_of_bonding": 3, "is_polar": false, "nearest_neighbours_Å": {"Ca–Au": 3.26, "Ca–Bi": 3.26}, "neighbours": {"Ca": "4 Au at 3.26 Å, 4 Bi at 3.26 Å and 6 Ca at 3.76 Å", "Au": "8 Ca at 3.26 Å [cube]", "Bi": "8 Ca at 3.26 Å [cube]"}, "shortest_distances_of_other_pairs_Å": {"Au–Bi": 3.76}, "lowest_mixture_of_other_formulas": [{"formula": "Ca5AuBi3", "space_group": "Cmc2_1", "share_of_atoms": 0.75, "formation_energy_eV_per_atom": -1.041, "structure_is_from": "our own calculations"}, {"formula": "CaAu2", "space_group": "Imma", "share_of_atoms": 0.25, "formation_energy_eV_per_atom": -0.723, "structure_is_from": "the Materials Project"}], "energy_above_that_mixture_meV_per_atom": 41}, "notes_on_the_results": {"notes": ["With a gap as narrow as this crystal's, r²SCAN+rVV10 can put the wrong valley lowest, as it does in Ge.", "Another structure of this formula, one from our own calculations in space group P2_1/m, lies 31 meV per atom below the crystal. That structure has a formation energy of −0.952 eV per atom and 27.9 Å³ per atom, and is listed with 8 atoms in its primitive cell. On its own mesh of k-points, that structure's gap is 0.9 eV in r²SCAN+rVV10 (a full calculation, which looks between those k-points, may find it up to 1 eV narrower, or closed).", "No moments survive from a start with parallel spins.", "The band gap is direct, at L."]}, "run_times": {"relaxation_and_ground_state": ["The learned potential PET-MAD, first guess at the structure, which DFT may not use (4 atoms): 16 s on 4 vCPUs (AMD EPYC).", "r²SCAN+rVV10 single point, 6 runs (4 atoms): from 5 s (5×5×5 k-mesh, light settings) to 7 s (8×8×8 k-mesh) on 4 vCPUs (AMD EPYC), summing to 36 s.", "r²SCAN+rVV10 relaxation (4 atoms, 6×6×6 k-mesh, 4 steps): 7 s on 4 vCPUs (AMD EPYC).", "r²SCAN+rVV10 single point with band energies, 3 runs (4 atoms, 6×6×6 k-mesh): from 5 s (bands at 31 k-points) to 8 s (bands at 46 k-points) on 4 vCPUs (AMD EPYC), summing to 20 s.", "r²SCAN+rVV10+SOC single point with band energies (4 atoms, 5×5×5 k-mesh, bands at 9 k-points): 8 s on 4 vCPUs (AMD EPYC).", "r²SCAN+rVV10+SOC single point with band energies (4 atoms, 5×5×5 k-mesh, with a search for the band edges over many further k-points): 7 s on 16 vCPUs (AMD EPYC).", "Together these used 7.7 vCPU-minutes."]}}